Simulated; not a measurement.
{"formula": "LiScIn2I6", "space_group": "R3", "property": "electric field gradients and quadrupole couplings", "method": {"name": "r²SCAN+rVV10", "program": "dft", "known_error": "In our tests on 74 crystals, 83 quadrupole couplings of various elements lay typically 10% from the measured ones, and within 25% four times in five, though small ones can be far off."}, "notes": ["The gradients are for atoms at rest. Vzz is the tensor's principal value of largest size. A coupling is the size of eQVzz/h, for the isotope's tabulated quadrupole moment Q (Stone, IAEA, INDC(NDS)-0833, 2021). A site's number counts its element's sites in the structure's order.", "Spin–orbit coupling is left out, which can move the gradients at and beside In and I. In our tests it moved some heavy elements' by next to nothing, and Bi's in Bi₂Se₃ by over half.", "The remaining notes are on the crystal's structure and ground state.", "The gap of a halide in r²SCAN+rVV10 is typically 25 to 35% too narrow, by our tests.", "With spin–orbit coupling a gap in r²SCAN+rVV10 is usually too narrow, so it needn't be nearer the real one than the gap without."], "values": {"sites": {"Li": {"Vzz_1e21_V_per_m2": 0.009, "asymmetry": 0.0, "isotope": "7Li", "quadrupole_coupling_size_MHz": 0.0085, "highest_NQR_line_MHz": 0.0043}, "Sc": {"Vzz_1e21_V_per_m2": 0.25, "asymmetry": 0.0, "isotope": "45Sc", "quadrupole_coupling_size_MHz": 1.31, "highest_NQR_line_MHz": 0.28}, "In1": {"Vzz_1e21_V_per_m2": 1.59, "asymmetry": 0.0, "isotope": "115In", "quadrupole_coupling_size_MHz": 29.8, "highest_NQR_line_MHz": 4.96}, "In2": {"Vzz_1e21_V_per_m2": 1.18, "asymmetry": 0.0, "isotope": "115In", "quadrupole_coupling_size_MHz": 22.1, "highest_NQR_line_MHz": 3.68}, "I1": {"Vzz_1e21_V_per_m2": 15.8, "asymmetry": 0.51, "Vzz_axis": "towards a neighbouring Sc", "isotope": "127I", "quadrupole_coupling_size_MHz": 262, "highest_NQR_line_MHz": 75.2}, "I2": {"Vzz_1e21_V_per_m2": 15.7, "asymmetry": 0.48, "Vzz_axis": "towards a neighbouring Sc", "isotope": "127I", "quadrupole_coupling_size_MHz": 261, "highest_NQR_line_MHz": 75.2}}}, "structure": {"cell": {"a": 8.078, "c": 19.542}, "sites": [["Li", "3a", 0, 0, 0], ["Sc", "3a", 0, 0, 0.4944], ["In", "3a", 0, 0, 0.2742], ["In", "3a", 0, 0, 0.7823], ["I", "9b", 0.0041, 0.4235, 0.2421], ["I", "9b", 0.0892, 0.743, 0.0743]], "relaxed_in": "r²SCAN+rVV10", "starting_structure": "a calculated one from the Alexandria database"}, "ground_state": {"method": "r²SCAN+rVV10", "program": "dft", "energy_above_hull_meV_per_atom": 47, "magnetic_order": "none"}, "notes_on_the_results": {"notes": ["By Löwdin's projections, I1's p orbital along the axis of Vzz holds 1.74 electrons, and the two across it 1.81 each on average; I2's p orbital along the axis of Vzz holds 1.75 electrons, and the two across it 1.81 each on average. These counts move charge from anions to cations, so they compare only between sites with like neighbours, and to about 0.03 electron. In our tests an imbalance of under 0.2 electron followed the gradient poorly."]}, "run_times": {"this_property": ["r²SCAN+rVV10 single point with electric field gradients (10 atoms, 5×5×5 k-mesh): 49 s on 4 vCPUs (Intel Xeon).", "r²SCAN+rVV10 single point (10 atoms, 5×5×5 k-mesh): 80 s on 4 vCPUs (Intel Xeon).", "Together these used 8.6 vCPU-minutes."]}}